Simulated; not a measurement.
{"formula": "VRuAs", "space_group": "F-43m", "property": "point defect", "of": {"defect": "As vacancy"}, "method": {"name": "r²SCAN supercell at one k-point, searched from several starting structures in PBEsol, corrected for its size, and set against HSE06's band edges", "program": "VASP 6.6.1, with our DFT code for the band edges and the permittivity, and pydefect 0.10.1 for the correction"}, "notes": ["Charges from +3 to −1 were calculated, in a supercell of 48 atoms whose images lie 10.0 Å apart. There, at one mean-value k-point, away from Γ, VASP relaxed ten defect structures with PBEsol, and then, with r²SCAN, the best at each charge that the defect held. A relaxation stops, often at its first step in the second functional, once it is predicted to gain under 4 meV more in the first or 8 meV in the second, and that gain is counted. One that runs out of steps may have up to 50 meV left. The size correction (after Kumagai and Oba) uses a static permittivity of 45.", "This method has missed carriers that trap themselves on low-spin Co in its oxides, so it may miss one on Ru here, and a level near a band edge may in truth be deeper."], "caution": "Some of these results are doubtful; see the notes after them.", "structure": {"cell": {"a": 5.75}, "sites": [["V", "4a", 0, 0, 0], ["Ru", "4c", 0.25, 0.25, 0.25], ["As", "4b", 0.5, 0.5, 0.5]], "relaxed_in": "r²SCAN", "starting_structure": "a calculated one from the Open Quantum Materials Database"}, "values": {"host_band_gap_eV": 1.16, "stable_charges": null, "transition_levels": [{"charges": "+1/0", "above_valence_band_eV": null, "below_conduction_band_eV": null}], "formation_energy_with_fermi_level_at_valence_band_top_eV": {"+1": 3.24, "0": null}, "formation_energy_with_fermi_level_in_mid_gap_eV": 3.82, "growth_for_these_energies": {"favours_the_defect": "most", "chemical_potentials_from_elements_at_0_K_eV": {"As": -0.66}, "in_equilibrium_with": ["solid VAs from the Materials Project", "solid V₂Ru₅As (structure by analogy)"]}, "opposite_growth": {"chemical_potentials_from_elements_at_0_K_eV": {"As": -0.64}, "in_equilibrium_with": ["solid RuAs₂ from the Materials Project", "solid VAs from the Materials Project"], "adds_to_formation_energy_eV": 0.02}, "unpaired_electrons": {"+1": 0, "0": 1}}, "ground_state": {"method": "r²SCAN", "program": "our DFT code", "energy_above_hull_meV_per_atom": 0, "magnetic_order": "none"}, "notes_on_the_results": {"notes": ["Aligned by the mean electrostatic potential, HSE06's valence-band top lies 0.29 eV below r²SCAN's, and its conduction-band bottom 0.45 eV above r²SCAN's, whose gap is 0.43 eV with the supercell's settings. Unless it is said below, a deep level stays put while those edges move, so its depth changes by that edge's shift.", "At a charge of 0 the electron has a wide orbital made of the band's own states, so that electron's energy is counted from the conduction-band bottom, and moves with it from r²SCAN to HSE06. It isn't clear whether one of its orbitals shifts with a band edge from r²SCAN to HSE06, which leaves its donor level (between 0.05 and 0.50 eV below the conduction-band bottom) and its acceptor level (between 0.81 and 1.16 eV above the valence-band top) unsettled.", "At a charge of +1, its 4 nearest Ru (at first 2.49 Å away) move about 0.25 Å inwards, and its 6 nearest V (at first 2.87 Å away) move about 0.05 Å outwards. At a charge of 0, with one unpaired electron and 66% of the atoms' spin on five V, its 4 nearest Ru (at first 2.49 Å away) move about 0.2 Å inwards, and its 6 nearest V (at first 2.87 Å away) move about 0.05 Å outwards.", "A separate search, for the crystal's doping limits, found this defect lower, with a formation energy at the valence-band top of 5.85 eV at a charge of −2 and 7.30 eV at −3. So which charges are stable isn't settled, nor is any level or energy that this undercuts.", "These numbers aren't settled, and are only for information. The charges that came out stable are +1 and 0. With the Fermi level at the valence-band top, the formation energy came out at 4.34 eV at a charge of 0 and 5.60 eV at −1. Counted from the valence-band top, the runs put the level (+1/0) at 1.11 eV.", "The remaining notes are on the crystal's structure and ground state.", "Learned potentials relaxed some other structures of this formula and put them higher, and DFT didn't calculate them, so one may still be lower.", "In r²SCAN, a gap as narrow as this crystal's is often half the real one, or less."], "on_the_method": {"known_error": "This sort of defect wasn't checked systematically, but donors' levels deeper than 0.1 eV were 0.4 eV from measured ones on average, and anion vacancies' 0.6 eV; formation energies were 0.5 eV off for Schottky and Frenkel pairs, nearly all in halides, and a like calculation of neutral oxygen vacancies was 0.8 eV off."}}, "run_times": {"this_property": ["Our DFT code, r²SCAN single point (3 atoms, 6×6×6 k-mesh): 5 s on 4 vCPUs (AMD EPYC).", "Our DFT code, HSE06 single point with band energies (3 atoms, 7×7×7 k-mesh, bands at 7 k-points): 45 s on 16 vCPUs (AMD EPYC).", "Our DFT code, r²SCAN single point with band energies (3 atoms, 7×7×7 k-mesh, bands at 4 k-points): 5 s on 4 vCPUs (AMD EPYC).", "Our DFT code, r²SCAN DFPT Γ-point phonons, permittivity and Born charges with their ground state (3 atoms, 8×8×8 k-mesh, further k-points of its own for the field's response): 19 s on 4 vCPUs (AMD EPYC).", "pydefect, finite-size charge corrections, 10 runs: 2 to 3 s each on 4 vCPUs (AMD EPYC), summing to 22 s.", "Its runs, timed or not, include those on the perfect crystal, and any on an element, but not those behind its hull of competing phases."]}}